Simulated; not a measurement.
{"material": "amorphous P₀.₈Y₀.₂O₂.₃ on 3C-SiC", "family": "amorphous insulators on silicon, germanium and other cubic channels", "design": {"channel": "3C-SiC", "host": "P", "guest": "Y", "share": 0.2, "nitrogen": 0}, "what": "one cell of amorphous P₀.₈Y₀.₂O₂.₃", "formula": "Y7O78P27", "method": "Quenched from the melt with the learned potential PET-MAD, which also gave the vibrations, and relaxed with its cell in r²SCAN (our DFT code). The gap with vibrations is from one snapshot, so its difference from the gap at rest is noisy. A gap is at Γ. It passes over one filled level for every 20 anions, and up to as many empty ones that are spread over fewer than ten atoms. The optical permittivity is from r²SCAN in VASP.", "check_against_measurements": {"summary": "This method failed its check, against internal photoemission from one group on 12 channels and photoemission from seven groups on silicon. Between channels, a change in the insulator's conduction edge over the channel's valence edge was 0.68 eV off (root mean square), where 0.5 was allowed and predicting no change gives 0.70. A change of insulator was 0.69 eV off for electrons, against 0.64, and 0.87 for holes, against 0.92. Without silica, both were about twice as far off as predicting no change. Against internal photoemission, the conduction edges of insulators other than silica lay 0.5 eV too low on silicon, on average, and 0.5 eV too high on germanium. Barriers for holes were 0.7 eV too high on average, and Al₂O₃'s and HfO₂'s on silicon 0.9 to 2.3 eV too high. Nine of the alloy channels weren't compared, SiGe among them. The channel's gap, which the barrier for electrons subtracts, is unchecked, as are the density, the permittivity and the bonds.", "properties": {}}, "caveats": ["By our own rule, a cell is partly crystallised if its cations' strongest Bragg peak is over half a perfect crystal's. Glassy ones have 0.15 to 0.4 of it, and some lie between.", "The hybrid's gaps of these glasses can miss those of real films by about 2 eV either way. Silica's is 9.9 eV against a measured 8.9 (Afanas'ev and Stesmans, 2000)."], "quench_ps": 14.1, "partly_crystallised": false, "density_g_cm3": 2.243, "optical_permittivity_zz": 2.097, "gap_ev": {"r2scan": 5.371, "hse06": 6.481, "dielectric_dependent_pbe0": 9.633, "dielectric_dependent_pbe0_with_vibrations": 9.722}, "cations": {"P": {"anions_around": 4.0, "median_bond_angstrom": 1.544}, "Y": {"anions_around": 6.286, "median_bond_angstrom": 2.292}}, "largest_force_left_ev_angstrom": 0.033, "structure_from_learned_potential": {"lattice_angstrom": [[12.612, 0.0, 0.0], [0.0, 12.612, 0.0], [0.0, 0.0, 12.612]], "sites_fractional": [["O", 0.7796, 0.6598, 0.28], ["O", 0.0766, 0.7828, 0.3119], ["O", 0.3935, 0.4188, 0.1732], ["P", 0.0184, 0.4691, 0.3684], ["O", 0.9962, 0.1253, 0.074], ["O", 0.138, 0.0352, 0.8524], ["P", 0.084, 0.1211, 0.8004], ["O", 0.3418, 0.7182, 0.996], ["O", 0.0721, 0.115, 0.5265], ["O", 0.0508, 0.634, 0.9718], ["O", 0.4231, 0.5912, 0.6688], ["O", 0.9059, 0.7092, 0.4329], ["O", 0.6143, 0.2512, 0.4327], ["O", 0.1537, 0.4926, 0.5824], ["O", 0.9413, 0.5538, 0.314], ["Y", 0.6916, 0.678, 0.119], ["P", 0.8397, 0.8972, 0.5996], ["O", 0.2226, 0.3205, 0.17], ["O", 0.5024, 0.8394, 0.9586], ["Y", 0.0617, 0.2608, 0.1787], ["O", 0.6901, 0.5072, 0.0969], ["P", 0.1867, 0.5642, 0.4912], ["P", 0.2739, 0.4192, 0.1243], ["P", 0.0189, 0.8215, 0.2186], ["O", 0.8996, 0.7862, 0.6238], ["O", 0.4424, 0.341, 0.5018], ["O", 0.0899, 0.1539, 0.3273], ["O", 0.8802, 0.3193, 0.9361], ["P", 0.9001, 0.0775, 0.0244], ["O", 0.5421, 0.6688, 0.4506], ["O", 0.8215, 0.4499, 0.6171], ["O", 0.1465, 0.1869, 0.7061], ["P", 0.5512, 0.7353, 0.3541], ["O", 0.3589, 0.8006, 0.5427], ["O", 0.9883, 0.2745, 0.6109], ["O", 0.0373, 0.7546, 0.1208], ["Y", 0.8077, 0.8821, 0.8705], ["O", 0.6974, 0.7756, 0.962], ["P", 0.1286, 0.0858, 0.4145], ["O", 0.8693, 0.6588, 0.0634], ["O", 0.1303, 0.5223, 0.3821], ["P", 0.6213, 0.4154, 0.0663], ["O", 0.2919, 0.7357, 0.7168], ["O", 0.5042, 0.4782, 0.3302], ["O", 0.1424, 0.6748, 0.5059], ["Y", 0.9966, 0.451, 0.6463], ["P", 0.0059, 0.3273, 0.9111], ["P", 0.4272, 0.8703, 0.473], ["P", 0.3531, 0.0844, 0.3916], ["O", 0.7307, 0.8579, 0.5446], ["O", 0.9452, 0.805, 0.9492], ["O", 0.0326, 0.2075, 0.8724], ["Y", 0.0516, 0.8168, 0.4882], ["O", 0.4399, 0.1501, 0.4471], ["P", 0.6519, 0.9091, 0.4622], ["P", 0.2882, 0.8441, 0.654], ["O", 0.6354, 0.4977, 0.5606], ["O", 0.8839, 0.3102, 0.139], ["O", 0.857, 0.9866, 0.1038], ["O", 0.8025, 0.7269, 0.7843], ["O", 0.9479, 0.6127, 0.6968], ["O", 0.2925, 0.5753, 0.8244], ["O", 0.785, 0.5469, 0.4407], ["O", 0.303, 0.5601, 0.4664], ["P", 0.6218, 0.8658, 0.0016], ["P", 0.5002, 0.2647, 0.4303], ["O", 0.8934, 0.8469, 0.2387], ["O", 0.121, 0.9686, 0.4094], ["O", 0.5319, 0.6526, 0.0199], ["O", 0.8054, 0.161, 0.0277], ["O", 0.029, 0.3818, 0.2904], ["O", 0.671, 0.0168, 0.4295], ["O", 0.0347, 0.9456, 0.1926], ["P", 0.0461, 0.1756, 0.6276], ["O", 0.7069, 0.3213, 0.0339], ["Y", 0.222, 0.5873, 0.9859], ["O", 0.5394, 0.4168, 0.9858], ["O", 0.4478, 0.8183, 0.3639], ["O", 0.624, 0.8571, 0.1203], ["O", 0.993, 0.0952, 0.7108], ["O", 0.2464, 0.1229, 0.4467], ["O", 0.4542, 0.6952, 0.8343], ["O", 0.7648, 0.6397, 0.613], ["P", 0.8544, 0.6841, 0.6884], ["O", 0.0635, 0.3445, 0.0117], ["O", 0.8105, 0.9475, 0.702], ["P", 0.8515, 0.6268, 0.3671], ["O", 0.1776, 0.8605, 0.6133], ["P", 0.3672, 0.6409, 0.7601], ["O", 0.2244, 0.5251, 0.1548], ["O", 0.3658, 0.9733, 0.4555], ["O", 0.4554, 0.2869, 0.309], ["O", 0.0199, 0.3986, 0.8187], ["O", 0.9733, 0.4421, 0.4735], ["P", 0.966, 0.707, 0.0147], ["P", 0.4562, 0.7211, 0.9611], ["Y", 0.4663, 0.5163, 0.5098], ["P", 0.4833, 0.3939, 0.2513], ["O", 0.6619, 0.9636, 0.9448], ["P", 0.7495, 0.5236, 0.5599], ["O", 0.5806, 0.3651, 0.1791], ["O", 0.644, 0.8223, 0.3725], ["O", 0.9025, 0.0294, 0.9174], ["O", 0.9152, 0.9448, 0.5227], ["O", 0.5377, 0.893, 0.5241], ["O", 0.3481, 0.0714, 0.2779], ["P", 0.8216, 0.2846, 0.0437], ["O", 0.351, 0.93, 0.6986], ["O", 0.2864, 0.4229, 0.0049], ["P", 0.91, 0.9723, 0.2165], ["O", 0.5573, 0.6925, 0.2468], ["O", 0.8839, 0.0504, 0.2959]]}, "structure_after_r2scan": {"lattice_angstrom": [[12.166, 0.126, -0.089], [0.126, 13.034, -0.011], [-0.089, -0.011, 12.638]], "sites_fractional": [["O", 0.7714, 0.6581, 0.2874], ["O", 0.1001, 0.7883, 0.3105], ["O", 0.3861, 0.4389, 0.188], ["P", 0.0203, 0.4659, 0.3698], ["O", 0.983, 0.1235, 0.0891], ["O", 0.0058, 0.9899, 0.7867], ["P", 0.025, 0.0965, 0.7636], ["O", 0.3328, 0.7199, 0.9906], ["O", 0.0523, 0.1275, 0.4992], ["O", 0.0436, 0.6448, 0.9634], ["O", 0.4174, 0.5905, 0.6667], ["O", 0.9174, 0.7073, 0.4268], ["O", 0.6218, 0.2561, 0.4304], ["O", 0.1686, 0.5058, 0.5788], ["O", 0.9334, 0.5449, 0.3177], ["Y", 0.6865, 0.6796, 0.1206], ["P", 0.8477, 0.8864, 0.6029], ["O", 0.2239, 0.3284, 0.1642], ["O", 0.4954, 0.8353, 0.9518], ["Y", 0.0622, 0.2637, 0.1737], ["O", 0.6852, 0.5105, 0.1036], ["P", 0.1948, 0.5723, 0.4844], ["P", 0.2686, 0.4281, 0.1243], ["P", 0.0325, 0.8179, 0.2183], ["O", 0.9161, 0.7812, 0.6262], ["O", 0.4491, 0.35, 0.5043], ["O", 0.0982, 0.1466, 0.3054], ["O", 0.8713, 0.2833, 0.9306], ["P", 0.8781, 0.0804, 0.0477], ["O", 0.54, 0.6738, 0.4489], ["O", 0.8367, 0.4575, 0.6262], ["O", 0.1333, 0.1183, 0.6925], ["P", 0.5435, 0.7405, 0.3541], ["O", 0.361, 0.8145, 0.5521], ["O", 0.0902, 0.2902, 0.5999], ["O", 0.0479, 0.7429, 0.1275], ["Y", 0.8135, 0.887, 0.8736], ["O", 0.6991, 0.7763, 0.9572], ["P", 0.1275, 0.0868, 0.4016], ["O", 0.8669, 0.6662, 0.0701], ["O", 0.1294, 0.5276, 0.3811], ["P", 0.6148, 0.4245, 0.0668], ["O", 0.2841, 0.7339, 0.7123], ["O", 0.5199, 0.4777, 0.3346], ["O", 0.1535, 0.6811, 0.4998], ["Y", 0.0185, 0.4481, 0.6465], ["P", 0.9995, 0.2901, 0.8978], ["P", 0.4299, 0.8796, 0.4811], ["P", 0.3603, 0.0905, 0.399], ["O", 0.7454, 0.8438, 0.5339], ["O", 0.9446, 0.82, 0.9755], ["O", 0.0263, 0.1723, 0.8594], ["Y", 0.0603, 0.8203, 0.4823], ["O", 0.4405, 0.1645, 0.4531], ["P", 0.6606, 0.9016, 0.4597], ["P", 0.2845, 0.8451, 0.6623], ["O", 0.6421, 0.5121, 0.5796], ["O", 0.8861, 0.3229, 0.1289], ["O", 0.8427, 0.9905, 0.1269], ["O", 0.8444, 0.7284, 0.8], ["O", 0.9775, 0.6108, 0.6959], ["O", 0.2829, 0.5792, 0.8216], ["O", 0.789, 0.5591, 0.4563], ["O", 0.3128, 0.5655, 0.4513], ["P", 0.6186, 0.8619, 0.9972], ["P", 0.5038, 0.2734, 0.432], ["O", 0.9027, 0.8414, 0.2433], ["O", 0.1265, 0.9735, 0.4062], ["O", 0.5298, 0.6558, 0.0173], ["O", 0.7836, 0.1668, 0.0618], ["O", 0.0356, 0.3813, 0.292], ["O", 0.6814, 0.0057, 0.4289], ["O", 0.0409, 0.9365, 0.184], ["P", 0.0614, 0.1823, 0.6063], ["O", 0.7018, 0.3337, 0.0256], ["Y", 0.217, 0.5921, 0.985], ["O", 0.528, 0.4319, 0.9877], ["O", 0.4404, 0.8274, 0.3715], ["O", 0.6189, 0.8518, 0.1156], ["O", 0.9523, 0.1552, 0.6706], ["O", 0.245, 0.1266, 0.4454], ["O", 0.4504, 0.6919, 0.8313], ["O", 0.7792, 0.6426, 0.6347], ["P", 0.8824, 0.6842, 0.699], ["O", 0.0677, 0.3072, 0.9935], ["O", 0.8002, 0.9303, 0.7008], ["P", 0.852, 0.627, 0.3713], ["O", 0.1724, 0.8656, 0.6157], ["P", 0.3597, 0.6405, 0.7565], ["O", 0.2047, 0.5265, 0.1505], ["O", 0.3783, 0.9874, 0.4719], ["O", 0.4527, 0.2976, 0.3118], ["O", 0.0056, 0.359, 0.8049], ["O", 0.9805, 0.4365, 0.4761], ["P", 0.9643, 0.7145, 0.0218], ["P", 0.451, 0.7217, 0.9559], ["Y", 0.4748, 0.5204, 0.51], ["P", 0.4844, 0.4005, 0.2556], ["O", 0.6546, 0.9584, 0.9436], ["P", 0.7606, 0.5344, 0.5758], ["O", 0.5759, 0.3671, 0.1755], ["O", 0.6423, 0.8212, 0.3685], ["O", 0.8692, 0.039, 0.9396], ["O", 0.9256, 0.9405, 0.5345], ["O", 0.5481, 0.8898, 0.5286], ["O", 0.3634, 0.0686, 0.2871], ["P", 0.8142, 0.2833, 0.0441], ["O", 0.3452, 0.9211, 0.7223], ["O", 0.2897, 0.4342, 0.0068], ["P", 0.9167, 0.9642, 0.2268], ["O", 0.5416, 0.7017, 0.2456], ["O", 0.9036, 0.0312, 0.3167]]}, "run_times": ["r²SCAN and HSE06 on the channel's crystal in our DFT code (8 atoms): 9 s on 16 vCPUs (AMD EPYC).", "melt, quench and vibrations of the glass with PET-MAD, 6 runs (112 atoms): 2,803 to 3,543 s each on 4 vCPUs (AMD EPYC).", "r²SCAN relaxation of the glass in our DFT code, 6 runs (112 atoms): 217 to 678 s each on 16 vCPUs (AMD EPYC).", "levels of the glass in our DFT code, once with HSE06 and twice with dielectric-dependent PBE0, 6 runs (112 atoms): 293 to 518 s each on 16 vCPUs (AMD EPYC, Intel Xeon).", "melt and quench of the insulator on the channel with PET-MAD, 10 runs (236 atoms): 594 to 3,563 s each on 16 vCPUs (AMD EPYC, Intel Xeon).", "r²SCAN relaxation of the stack in our DFT code, 10 runs (236 atoms): 132 to 321 s each on 16 vCPUs (AMD EPYC)."]}